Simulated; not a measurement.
{"formula": "CrSnSe3", "space_group": "R-3", "property": "magnetocrystalline anisotropy and orbital moments", "method": {"name": "r²SCAN with spin–orbit coupling, in the projected form, by second variation", "program": "dft", "known_error": "On insulators with first-row d³ or high-spin d⁵ ions in our tests, it missed the measured anisotropy by up to 0.35 meV per magnetic atom. On eight of those in the DFT code, second variation missed by up to 0.13 meV, which was half of that crystal's measured value, and gave the wrong sign for one with a tiny anisotropy. r²SCAN has no unique form for spins that can tilt. On 60 random magnets with small cells, in the DFT code but with older PAW data and coarser k-meshes, the spin–orbit part in its multicollinear form, which we trust less, differed from the projected form's by a median of 21%, and had the other sign for 6. In the projected form, second variation came within 10% of self-consistent runs for 56 of the 58 of those that had both."}, "notes": ["The anisotropy is for 0 K, and includes the dipolar energy. We haven't tested the orbital moments against measurements.", "The remaining notes are on the crystal's structure and ground state.", "Without a U, the gap in r²SCAN+rVV10 of a compound with moments on an open d shell can be several times too narrow.", "r²SCAN+rVV10 can choose the wrong magnetic order, or give one to a crystal that really has none."], "caution": "Some of these results are doubtful; see the notes after them.", "values": {"anisotropy_constant_MJ_per_m3": -0.065, "anisotropy_energy_meV_per_magnetic_atom": -0.048, "easy_plane_at_right_angles_to": "c", "direction_is_clear_of_the_known_error": false, "spin_magnetisation_T": 0.29, "orbital_moments_μB": {"spins along c": {"Cr": -0.01, "Se": 0.002}, "spins along a": {"Cr": 0.002, "Se": 0.004}}}, "structure": {"cell": {"a": 6.547, "c": 19.295}, "sites": [["Cr", "6c", 0, 0, 0.1656], ["Sn", "6c", 0, 0, 0.4301], ["Se", "18f", 0.0039, 0.3922, 0.4165]], "relaxed_in": "r²SCAN+rVV10", "starting_structure": "a guess, made by putting other elements into a structure that a learned potential had relaxed, and scaling its cell"}, "ground_state": {"method": "r²SCAN+rVV10", "program": "dft", "energy_above_hull_meV_per_atom": 108, "magnetic_order": "ferromagnetic"}, "notes_on_the_results": {"notes": ["Spin–orbit coupling is added to the collinear state by second variation. In r²SCAN the spin moments within atomic spheres are Cr 2.97, Sn 0.03, Se −0.09 μB. Without spin–orbit coupling, and on a rough k-mesh, the gap is about 0.7 eV.", "The spins come out lying in the plane at right angles to c. Along c they cost 0.048 meV per magnetic atom more, so K = −0.065 MJ/m³, to within about 0.006 from the k-points and their smearing. K is less than semilocal functionals usually miss by in an insulator, so which direction is easier isn't settled.", "In meV per magnetic atom, the energy along a less that along c is made of −0.0245 from spin–orbit coupling in second variation and −0.0237 from the dipolar fields between the atoms (without a sample's shape). Half the change in each element's spin–orbit energy is Cr +0.0342, Sn +0.0083, Se −0.0706. That splits what two elements cause together equally between them, and would add up to the first part if second order were exact.", "Orbital moments are means over a site's atoms, projected on orthogonalised (Löwdin) atomic orbitals, in second variation, and positive where parallel to the atom's spin.", "The anisotropy field 2|K|/M would be 0.55 T, but no field, magnetic hardness or energy product is given as a value, since K's sign isn't settled.", "The dipolar part is summed over the spin density of the run without spin–orbit coupling. It leaves out each atom's field on itself, taking an atom to be all the points that lie nearest to it. With touching spheres as the atoms, it would be −0.0255 meV per magnetic atom, in place of −0.0237.", "In its projected form, r²SCAN sees the spin density only along the direction that is being tested, so a tilt of the spins away from that direction has no exchange field.", "The finest k-mesh has 512 points, with a smearing of 0.05 eV. The directions are compared by their free energies at that smearing. The PAW data and the cutoff, of 528 eV, are the defaults of the DFT code.", "The remaining notes are on the crystal's structure and ground state.", "The gap depends on the magnetic order: on the k-points of the final runs in r²SCAN+rVV10, an order with opposed spins at +6.7 meV per Cr has a gap about 0.3 eV wider than the given order's."]}, "run_times": {"this_property": ["r²SCAN single point (10 atoms, 4×4×4 k-mesh, spin-polarised): 17 s on 4 vCPUs (Intel Xeon).", "NumPy and SciPy, dipolar sum over the spin density: 8 s on 4 vCPUs (Intel Xeon).", "r²SCAN single point with force-theorem magnetic anisotropy, continued from the converged state (10 atoms, 4×4×4 k-mesh, 8×8×8 k-mesh for the non-self-consistent bands, spin-polarised): 2.1 min on 4 vCPUs (Intel Xeon).", "Together these used 10 vCPU-minutes."]}}